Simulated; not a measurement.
{"formula": "Sn3As", "space_group": "Pmm2", "property": "plasma frequency and Fermi velocity", "method": {"name": "r²SCAN+rVV10", "program": "The DFT code and BoltzTraP2 26.3.1", "known_error": "In our tests on 28 metals, its plasma frequencies missed the measured ones by 13% in the median and were mostly too high, most of all in the magnets Fe and FeSn, at 1.7 and 2.6 times the measured."}, "notes": ["BoltzTraP2 interpolated the bands from 816 irreducible k-points. The sums over the Fermi surface are at 300 K, without spin–orbit coupling. The plasma frequency is Drude's, unscreened. All electrons are taken to have one mean free path λ, which isn't calculated. Correlations that make electrons heavier are left out."], "structure": {"cell": {"a": 4.122, "b": 5.76, "c": 4.453}, "sites": [["Sn", "1a", 0, 0, 0], ["Sn", "1b", 0, 0.5, 0.1579], ["Sn", "1c", 0.5, 0, 0.515], ["As", "1d", 0.5, 0.5, 0.5575]], "relaxed_in": "r²SCAN+rVV10", "starting_structure": "a calculated one from the Alexandria database"}, "values": {"plasma_frequency_eV": 6.26, "rms_fermi_velocity_1e5_m_per_s": 10.0, "resistivity_times_mean_free_path_1e-16_ohm_m2": 13.6, "lowest_plasma_frequency_eV": 5.4, "highest_plasma_frequency_eV": 6.83, "resistivity_times_mean_free_path_along_best_axis_1e-16_ohm_m2": 12.3, "resistivity_times_mean_free_path_along_worst_axis_1e-16_ohm_m2": 16.5}, "ground_state": {"method": "r²SCAN+rVV10", "program": "dft", "energy_above_hull_meV_per_atom": 84, "magnetic_order": "none"}, "notes_on_the_results": {"notes": ["The plasma frequency is 6.83 eV along b, 6.44 along a and 5.40 along c, with a root mean square of 6.26. On their own k-mesh, these sums have 0.39 states per eV and atom at the Fermi level.", "The resistivity times λ is 12.3 × 10⁻¹⁶ Ω m² along b, 12.6 along a and 16.5 along c, with a harmonic mean of 13.6."]}, "run_times": {"this_property": ["r²SCAN+rVV10 single point with band energies (4 atoms, 420 k-points, bands at 128 k-points): 10 s on 4 vCPUs (Intel Xeon).", "r²SCAN+rVV10 single point with band energies, 4 runs (4 atoms, 420 k-points): from 7 s (bands at 324 k-points) to 13 s (bands at 320 k-points) on 16 vCPUs (Intel Xeon), summing to 41 s.", "BoltzTraP2, band interpolation and Boltzmann transport, 3 runs (4 atoms, 5 bands): from 11 s (128 irreducible k-points) to 12 s (816 irreducible k-points) on 4 vCPUs (AMD EPYC), summing to 35 s.", "Together these used 14 vCPU-minutes."]}}